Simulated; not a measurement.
{"formula": "Fe3Ni6Al", "space_group": "P2_1/m", "property": "plasma frequency and Fermi velocity", "method": {"name": "r²SCAN", "program": "The DFT code and BoltzTraP2 26.3.1", "known_error": "In our tests on 28 metals, its plasma frequencies missed the measured ones by 13% in the median and were mostly too high, most of all in the magnets Fe and FeSn, at 1.7 and 2.6 times the measured."}, "notes": ["BoltzTraP2 interpolated the bands from 5263 irreducible k-points. The sums over the Fermi surface are at 300 K, without spin–orbit coupling. The plasma frequency is Drude's, unscreened. All electrons are taken to have one mean free path λ, which isn't calculated. Correlations that make electrons heavier are left out.", "These are the figures of the magnetic order that is given, and can change much with that order.", "The remaining notes are on the crystal's structure and ground state.", "r²SCAN puts the magnetic metals Cr, Fe and Co too low in energy beside many of their compounds, so one that has been made can seem unstable, most of all where that element is among its competing phases.", "r²SCAN can give a metal moments that are too large, or that the real one lacks, and can choose the wrong order."], "structure": {"cell": {"a": 7.837, "b": 3.576, "c": 7.968, "beta": 91.05}, "sites": [["Fe", "2e", 0.0555, 0.25, 0.4013], ["Fe", "2e", 0.2495, 0.25, 0.9985], ["Fe", "2e", 0.8468, 0.25, 0.7943], ["Ni", "2e", 0.1446, 0.25, 0.7028], ["Ni", "2e", 0.3578, 0.25, 0.3023], ["Ni", "2e", 0.5505, 0.25, 0.9027], ["Ni", "2e", 0.6564, 0.25, 0.1907], ["Ni", "2e", 0.7454, 0.25, 0.4934], ["Ni", "2e", 0.9516, 0.25, 0.0999], ["Al", "2e", 0.4426, 0.25, 0.6143]], "relaxed_in": "r²SCAN", "starting_structure": "a calculated one from the Alexandria database"}, "values": {"plasma_frequency_eV": 4.52, "rms_fermi_velocity_1e5_m_per_s": 3.91, "resistivity_times_mean_free_path_1e-16_ohm_m2": 13.3, "lowest_plasma_frequency_eV": 4.24, "highest_plasma_frequency_eV": 4.72, "resistivity_times_mean_free_path_along_best_axis_1e-16_ohm_m2": 9.59, "resistivity_times_mean_free_path_along_worst_axis_1e-16_ohm_m2": 17.0, "spin_polarisation_of_current_percent": 78}, "ground_state": {"method": "r²SCAN", "program": "dft", "energy_above_hull_meV_per_atom": 30, "magnetic_order": "ferromagnetic"}, "notes_on_the_results": {"notes": ["The plasma frequency is 4.72 eV along b, 4.58 along [101] and 4.24 along [10−1], with a root mean square of 4.52.", "The resistivity times λ is 9.59 × 10⁻¹⁶ Ω m² along b, 16.0 at 22° from the normal to the ab plane and 17.0 at 22° from a, with a harmonic mean of 13.3.", "The mean plasma frequency is 4.27 eV for the majority spin and 1.49 eV for the minority spin, which add in squares. In these sums the two spins have 0.15 and 0.42 states per eV and atom, with root-mean-square velocities of 7.28 and 1.50 × 10⁵ m/s. With one relaxation time, the current's spin polarisation is 78%, in favour of the majority spin."]}, "run_times": {"this_property": ["r²SCAN single point with band energies, 49 runs (20 atoms, 400 k-points, spin-polarised): from 52 s (bands at 96 k-points) to 4.8 min (bands at 211 k-points) on 16 vCPUs, summing to 2.1 h.", "BoltzTraP2, band interpolation and Boltzmann transport, 4 runs (20 atoms): from 17 s (27 bands, 96 irreducible k-points) to 49 s (27 bands, 1,898 irreducible k-points) on 4 vCPUs (AMD EPYC), summing to 2.0 min.", "BoltzTraP2, band interpolation and Boltzmann transport (20 atoms, 27 bands, 5,263 irreducible k-points): 89 s on 32 vCPUs (AMD EPYC).", "Together these used 35 vCPU-hours."]}}